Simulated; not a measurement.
{"formula": "Na16Ba6N", "space_group": "Im-3m", "property": "orbital make-up of the electronic states", "method": {"name": "r²SCAN, with Löwdin's projections of the states", "program": "our DFT code", "known_error": "In our tests on 61 crystals, our DFT code and VASP agreed within 0.05 eV on a centre and 1 point on a share nine times in ten, but another choice of orbitals often changes a share by 10 to 60% of itself, and typically moves a centre by 0.1 eV, or by 0.3 for an early metal's d and 0.7 for a metal's p."}, "notes": ["Our DFT code projects the states on free atoms' orbitals, made orthogonal by Löwdin's method, and our own script averages over energy, so counts and shares are approximate."], "caution": "The crystal's structure or ground state is in some doubt; see the notes after the results.", "structure": {"cell": {"a": 12.445}, "sites": [["Na", "8c", 0.25, 0.25, 0.25], ["Na", "24h", 0, 0.3472, 0.3472], ["Ba", "12e", 0.2262, 0, 0], ["N", "2a", 0, 0, 0]], "relaxed_in": "r²SCAN", "starting_structure": "a calculated one from the Materials Project"}, "values": {"filled_shells": null, "shares_at_the_fermi_level_percent": null}, "ground_state": {"method": "r²SCAN", "program": "our DFT code", "energy_above_hull_meV_per_atom": 12, "magnetic_order": "ferromagnetic"}, "notes_on_the_results": {"notes": ["A run for this analysis departs from the ground state's: a moment differs by 0.30 μB. So one of the two isn't converged, or they are in different states. For that reason its figures, which follow, don't count as the crystal's values. Filled states per atom, of the shells that this analysis covers, with their centre, and in brackets their mean energies around the 10% and the 90% mark: Ba 5p, 6.0 electrons at −14.71 eV (−15.07 to −14.47); N 2p, 4.8 electrons at −2.29 eV (−2.46 to −1.76). Energies are from the Fermi level, and states are counted down to −12 eV, or −17 for Ba 5p. A shell may have gaps between its marks, and a little weight in a distant band can pull either one far out.", "A run for this analysis departs from the ground state's: a moment differs by 0.30 μB. So one of the two isn't converged, or they are in different states. For that reason its figures, which follow, don't count as the crystal's values. States at the Fermi level, per eV and per atom of each element: Ba 5d 1.297 and N 2p 0.103. So the states there are 46% Ba 5d, 1% N 2p and 53% in other orbitals. The d shell of Ba is wide enough to take in part of its neighbours' states, so its share can be too high. All the states, of both spins, per eV and atom: 0.736 at the Fermi level. Below it they average 0.610 over 0.3 eV and 0.481 over 1.5 eV, and above it 0.694 and 0.853. Within 1.5 eV of the Fermi level, and averaged over about 0.1 eV, that density is highest (1.25) at the upper end of that range. It is lowest (0.34) at the lower end of that range.", "The remaining notes are on the crystal's structure and ground state.", "DFT often gives a metal weak moments that the real one lacks, so this one's may not be real."]}, "run_times": {"this_property": ["Our DFT code, r²SCAN single point with density of states, 6 runs (23 atoms, 8×8×8 k-mesh for the density of states, spin-polarised): from 2.9 min (6×6×6 k-mesh) to 7.9 min (4×4×4 k-mesh) on 16 vCPUs (AMD EPYC), summing to 29 min.", "Of these, the runs added for the analysis of the shells (methods run: r²SCAN) used 3.7 vCPU-hours.", "Of these, the runs added for the analysis of the Fermi level (methods run: r²SCAN) used 4.1 vCPU-hours.", "A calculation may also rest on runs that weren't added for it."]}}